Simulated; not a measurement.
{"formula": "Ba2BiScO6", "space_group": "Fm-3m", "property": "relaxed structure and formation energy", "method": {"name": "r²SCAN", "program": "dft", "known_error": "On oxides and halides in our tests, it missed measured formation enthalpies by 0.07 eV per atom and volumes by 1% on average. Its competing phases and elements may have used any of our builds. Put on one zero, their energies agreed within 0.13 meV per atom in nine of ten, but about one magnetic run in fifty ended in another state."}, "notes": ["A learned potential took the relaxation's first steps, and DFT finished it. No distortion of lower symmetry was looked for, except any that an order of spins or orbitals brings, so the crystal may be unstable against one.", "The values with spin–orbit coupling rest on a further run, with no atom moved. All the others leave it out. In our tests on four compounds of Pb, formation energies lay 0.12 eV per atom below measured enthalpies on average without the coupling, and 0.03 below with it.", "The hull is built from a list of measured and predicted phases of these elements, in the same method. Most of those were relaxed by a learned potential and then loosely by DFT, which in a few left the potential's cell as it was.", "In our tests the cohesive energies of 22 transition metals missed by 0.4 eV per atom on average, and a compound carries its elements' errors in proportion.", "Without spin–orbit coupling, which lowers free atoms of Tl, Pb, Bi and Po, the cohesive energy is too high.", "Our list of phases has no other structure of this formula, so none was compared.", "The gap in r²SCAN is typically 20 to 30% too narrow, by our tests."], "values": {"formation_energy_eV_per_atom": -2.677, "energy_above_hull_meV_per_atom": 0, "cohesive_energy_eV_per_atom": 5.42, "band_gap_eV": 2.38, "gap_is_direct": false, "least_direct_gap_eV": 2.42, "density_g_per_cm3": 7.04, "volume_Å3_per_atom": 14.73, "magnetic_order": "none", "formation_energy_with_spin_orbit_eV_per_atom": -2.63, "band_gap_with_spin_orbit_eV": 2.41, "least_direct_gap_with_spin_orbit_eV": 2.46, "dimensions_of_bonding": 3, "is_polar": false, "nearest_neighbours_Å": {"Bi–O": 2.09, "Sc–O": 2.1, "Ba–O": 2.96}, "neighbours": {"Ba": "12 O at 2.96 Å [BaO₁₂ cuboctahedron]", "Bi": "6 O at 2.09 Å [BiO₆ octahedron]", "Sc": "6 O at 2.10 Å [ScO₆ octahedron]", "O": "1 Bi at 2.09 Å, 1 Sc at 2.10 Å (Bi–O–Sc 180°) and 4 Ba at 2.96 Å"}, "shortest_distances_of_other_pairs_Å": {"Ba–Bi": 3.63, "Ba–Sc": 3.63}, "lowest_mixture_of_other_formulas": [{"formula": "Ba4Bi2O9", "space_group": "P-1", "share_of_atoms": 0.75, "formation_energy_eV_per_atom": -2.152, "structure_is_by_analogy": true}, {"formula": "Sc2O3", "space_group": "Ia-3", "share_of_atoms": 0.25, "formation_energy_eV_per_atom": -3.857, "structure_is_from": "the Materials Project"}], "energy_above_that_mixture_meV_per_atom": -98}, "structure": {"cell": {"a": 8.383}, "sites": [["Ba", "8c", 0.25, 0.25, 0.25], ["Bi", "4a", 0, 0, 0], ["Sc", "4b", 0.5, 0.5, 0.5], ["O", "24e", 0.2499, 0, 0]], "relaxed_in": "r²SCAN", "before_relaxation": {"source": "a calculated one, made by putting other elements into a structure from the Materials Project or the Crystallography Open Database and relaxing it with the learned potential PET-OMat", "space_group": "R-3", "cell": {"a": 6.01, "c": 14.705}, "sites": [["Ba", "6c", 0, 0, 0.25], ["Bi", "3a", 0, 0, 0], ["Sc", "3b", 0, 0, 0.5], ["O", "18f", 0.0014, 0.4825, 0.2496]]}}, "notes_on_the_results": {"notes": ["The crystal's relaxation began in space group R-3 with 10 atoms in the primitive cell, and ended within 0.03 Å of the higher symmetry of space group Fm-3m.", "Through its 12 O, Ba shares faces with 6 Ba, 4 Bi and 4 Sc, and corners with 12 Ba. Through its 6 O, Bi shares faces with 8 Ba, and corners with 6 Sc. Through its 6 O, Sc shares faces with 8 Ba, and corners with 6 Bi.", "The formation energy is relative to bcc Ba, rhombohedral Bi, hcp Sc (ferromagnetic in r²SCAN, unlike the real metal; the moments lower that metal by about 40 meV per Sc atom) and O₂ molecules.", "The relaxed crystal is itself among the listed phases, one from Alexandria.", "No moments survive from a start with parallel spins.", "The band gap is indirect, from Γ to X. The least direct gap lies at X."]}, "run_times": {"relaxation_and_ground_state": ["The learned potential PET-MAD, first guess at the structure, which DFT may not use (10 atoms): 11 s on 4 vCPUs (AMD EPYC).", "r²SCAN single point, 2 runs (10 atoms): 7 s (50 k-points) and 8 s (4×4×4 k-mesh, spin-polarised) on 4 vCPUs (AMD EPYC).", "r²SCAN relaxation, 2 runs (10 atoms): 8 s (4×4×4 k-mesh, 9 steps) and 8 s (320 k-points, 2 steps) on 4 vCPUs.", "r²SCAN single point with band energies, 2 runs (10 atoms, 4×4×4 k-mesh): 10 s (bands at 26 k-points) and 13 s (bands at 80 k-points) on 4 vCPUs (AMD EPYC).", "r²SCAN+SOC single point with band energies (10 atoms, 50 k-points, bands at 9 k-points): 15 s on 4 vCPUs (AMD EPYC).", "Together these used 5.3 vCPU-minutes."]}}